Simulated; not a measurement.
{"formula": "Zr4PtAu", "space_group": "P4/mcc", "property": "orbital make-up of the electronic states", "method": {"name": "r²SCAN, with Löwdin's projections of the states", "program": "our DFT code", "known_error": "In our tests on 61 crystals, our DFT code and VASP agreed within 0.05 eV on a centre and 1 point on a share nine times in ten, but another choice of orbitals often changes a share by 10 to 60% of itself, and typically moves a centre by 0.1 eV, or by 0.3 for an early metal's d and 0.7 for a metal's p."}, "notes": ["Our DFT code projects the states on free atoms' orbitals, made orthogonal by Löwdin's method, and our own script averages over energy, so counts and shares are approximate.", "A shell's centre is the mean energy of the middle 80% of its filled states, over all its element's atoms, and its marks are the means around their 10% and 90% points. Its count includes its share of the bonds, so a formally empty shell has one too.", "Energies are from the Fermi level, and states are counted down to −12 eV, or −17 for Zr 4d. A shell may have gaps between its marks, so its centre is a mean and needn't be a level. Weight in a distant band can pull a mark far out, and the centre too.", "Densities of states are of both spins, and are converged to about 5%, except beside narrow peaks and in dips. Those at the Fermi level are averaged over about 0.1 eV, so beside a steep edge they take in its tail.", "The rest of the states lies in shells that aren't named, such as most elements' outer s, or in no orbital, as between the atoms. Most metals' empty p shells aren't projected on, so their neighbours' counts and shares take in part of that weight.", "These states are calculated without spin–orbit coupling, which would split Au 5d and Pt 5d."], "values": {"filled_shells": {"Zr 4d": {"electrons_per_atom": 3.1, "centre_eV": -1.5, "lower_mark_eV": -5.0, "upper_mark_eV": -0.2}, "Pt 5d": {"electrons_per_atom": 8.8, "centre_eV": -4.28, "lower_mark_eV": -5.4, "upper_mark_eV": -2.6}, "Au 5d": {"electrons_per_atom": 9.5, "centre_eV": -5.66, "lower_mark_eV": -6.7, "upper_mark_eV": -4.3}}, "states_at_the_fermi_level_per_eV_per_atom": 0.94, "mean_states_per_eV_per_atom_in_ranges_from_the_fermi_level": {"−1.5 to 0 eV": 1.08, "−0.3 to 0 eV": 1.1, "0 to 0.3 eV": 1.07, "0 to 1.5 eV": 0.88}, "shares_at_the_fermi_level_percent": {"Zr 4d": 79, "Pt 5d": 3, "Au 5d": 2, "the rest": 17}, "states_at_the_fermi_level_per_eV_per_atom_of_its_element": {"Zr 4d": 1.11, "Pt 5d": 0.15, "Au 5d": 0.1}}, "structure": {"cell": {"a": 6.727, "c": 5.507}, "sites": [["Zr", "8m", 0.1527, 0.3384, 0], ["Pt", "2a", 0, 0, 0.25], ["Au", "2c", 0.5, 0.5, 0.25]], "relaxed_in": "r²SCAN", "starting_structure": "a calculated one from the Alexandria database"}, "ground_state": {"method": "r²SCAN", "program": "our DFT code", "energy_above_hull_meV_per_atom": 40, "magnetic_order": "none"}, "notes_on_the_results": {"notes": ["Within 1.5 eV of the Fermi level the density of states, per eV and atom and averaged over about 0.1 eV, is highest (1.59) at −0.30 eV. It stays above half of that from −1.03 to +0.78 eV. Within 1.5 eV of the Fermi level it is lowest (0.44) at the lower end of that range."]}, "run_times": {"this_property": ["Our DFT code, r²SCAN single point with density of states (12 atoms, 252 k-points, 1,200-point k-mesh for the density of states): 27 s on 16 vCPUs (AMD EPYC)."]}}